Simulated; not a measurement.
{"molecule": "Mo(C2H4)(CO)", "what": "How carbonyl(ethylene)molybdenum ionises, takes up an electron and breaks into ions, in the gas", "formula": "C3H4MoO", "ligands": {"C2H4": "ethylene", "CO": "carbonyl"}, "about": "Each species is calculated as one molecule in vacuum, in its lowest form found. Molecules are chosen to fill series, and some have never been made.", "series": ["The ions of M(C2H4)(CO), in the gas", "The ions of Mo(CO)L (L neutral), in the gas", "The ions of Mo(C2H4)(CO)ₙ, in the gas", "Ions by the loss of C2H4 from M(C2H4)(CO), in the gas", "Ions by the loss of L from Mo(CO)L (L neutral), in the gas", "Ions by the loss of C2H4 from Mo(C2H4)(CO)ₙ, in the gas", "Ions by the loss of CO from M(C2H4)(CO), in the gas", "Ions by the loss of CO from Mo(CO)L (L neutral), in the gas", "Ions by the loss of CO from Mo(C2H4)(CO)ₙ, in the gas"], "method": {"program": "PySCF 2.15.1, with density fitting. Our own code converges most of its orbitals, by direct minimisation, moves the atoms, and does some of its sums in a faster order.", "structures": "Relaxed in ωB97X-D3(BJ) and def2-TZVP (def2-SVP on C and H past 12 atoms), with core potentials beyond Kr, and with diffuse s and p functions for an anion. Differences of its forces gave the harmonic vibrations. Hirshfeld's charges and spins rest on spherical, spin-restricted Hartree–Fock atoms in their ground configurations, with fractional fillings.", "search": "A neutral's shapes, conformers and spins were searched with the learned potential OrbMol-v2, and then with DFT. Each ion was relaxed in its likely spins, first in def2-SVP, from the neutral's structure, from forms that the potential proposed and, with up to 8 atoms, from stretched and bent ones. It's the lowest form that any start reached, even if its bonds changed. Other isomers weren't searched for, and may lie lower.", "energies": "Differences of single points on those structures, with all electrons and scalar relativity (X2C), in x2c-TZVPPall with diffuse s, p and d functions (on H, x2c-TZVPall with a diffuse s). Each electronic state is the lowest found in ωB97X-D3(BJ), and the other methods start from it. Open shells are unrestricted, and so is a singlet where that was found to lower it. The main method is ωB97M-V, whose VV10 term is added after convergence, and B2GP-PLYP is a double hybrid. Each species has the spin that is lowest in ωB97M-V, unless all three other functionals put another lower. PBE0, and r²SCAN more so, tend to spread a hole or an extra electron too widely, which makes such ions too stable. An anion counts only if it holds its electron, in ωB97M-V and at its own structure, since the energy of one that doesn't depends on the basis.", "CCSD(T)": "On BHandHLYP's determinant of the same state, in x2c-QZVPPall with diffuse s to f functions (on H, x2c-TZVPPall with diffuse s and p). The empty orbitals are cut to the natural ones with fillings over about 10⁻⁴, and MP2 adds the rest. The valence is correlated, with the outer core of groups 1 to 12 and the filled d shell of groups 13 and 14. It isn't extrapolated to a complete basis.", "shared_terms": "Every method's value includes the same spin–orbit shift, from two-component X2C with Boettger's screening, in a split-valence basis, with 30% exact and 70% non-collinear Slater exchange, whose spin part is scaled where a transition metal's spin would otherwise change. In tests that scaling itself lowered a state by up to 0.14 eV (2% of an ionisation energy), and which states had it isn't recorded. The shift can also miss much of a degenerate level's lowering, which matters most in small radicals of heavy metals. Adiabatic values and thresholds are for 0 K, with the same unscaled zero-point energies. Vertical ones have none. An affinity is positive where the anion lies below the neutral.", "neutrals_whose_search_was_refined_in_PBE0-D3(BJ)_in_dft": ["C2H4", "CO"]}, "checks_against_measurements": ["On 24 measured vertical ionisation energies of transition metals' compounds (d⁰ and d¹⁰ halides and oxides, metallocenes and two carbonyls), ωB97M-V is off by a mean of 0.22 eV (2.3%), which passes the limit of 5% that was set beforehand, as do its trends. It had no case like this one, so this counts as unchecked.", "On 23 measured adiabatic ionisation energies of transition metals' compounds (small oxides, carbonyls, Cp compounds and three monofluorides), ωB97M-V is off by a mean of 0.22 eV (2.9%), which passes the limit of 5% that was set beforehand, as do its trends. It had no case like this one, so this counts as unchecked.", "On 36 measured adiabatic electron affinities of transition metals' compounds (mostly oxides and carbonyls, with only two halides), ωB97M-V is off by a mean of 0.20 eV (9.8%), which passes the limit of 12% that was set beforehand, as do its trends. It had no case like this one, so this counts as unchecked.", "On 14 measured vertical detachment energies (two thirds of them of metal halides' closed-shell anions), ωB97M-V is off by a mean of 0.13 eV (2.7%), but that is too few to judge. It gave no value for 1 more. Its mean signed error is -2.0%, and its largest is 0.22 eV. Its differences between related molecules are 17% off, and 5 of the 5 that are clearly not zero have the right sign. The other methods' mean errors are PBE0-D3(BJ) 11.1% on 14, r²SCAN-D4 15.0% on 14, B2GP-PLYP-D3(BJ) 5.4% on 14, CCSD(T) 1.2% on 14.", "On 16 measured thresholds of dissociative ionisation (of halomethanes, three hydrides and three carbonyls), ωB97M-V is off by a mean of 0.25 eV (2.1%), which passes the limit of 3% that was set beforehand, as do its trends. It had no case like this one, so this counts as unchecked.", "Vertical affinities and the other thresholds have no check of their own."], "check_of_the_search": "120 of these molecules, of up to 25 atoms, were drawn at random and calculated again from other starts, with twice the search. Of 63 main-group ones, 59 kept their ionisation energies and adiabatic affinity within 0.05 eV (about 0.5% of an ionisation energy), and in 1 a value changed by over 0.2 eV or only one search found the ion. Of 57 with a transition metal, 54 kept their ionisation energies and adiabatic affinity within 0.05 eV (about 0.5% of an ionisation energy), and in none a value changed by over 0.2 eV or only one search found the ion.", "check_in_a_second_code": "Psi4 1.11 repeated ωB97M-V's single points for 56 small molecules drawn at random, from its own first guess and with no search for the electronic state. Of 99 adiabatic ionisation energies and affinities, 88 agree within 0.02 eV (about 0.2% of an ionisation energy, or 1% of an affinity), and 9 differ by over 0.1 eV. In 8 of those Psi4's total energies are the higher, as they would be if it stopped in a higher state. The median difference is 0.3 meV. ", "doubts": ["Some of these results are doubtful; see the notes after them."], "ionisation": {"vertical_ionisation_energy": {"eV": {"ωB97M-V": 6.79, "PBE0-D3(BJ)": 7.14, "r²SCAN-D4": 7.38, "B2GP-PLYP-D3(BJ)": 6.97, "CCSD(T)": 7.08}, "agreement": "They agree on its sign, and span 0.59 eV (9% of ωB97M-V's).", "of_which_eV": {"spin–orbit": -0.02}}, "adiabatic_ionisation_energy": {"eV": {"ωB97M-V": 6.26, "PBE0-D3(BJ)": 6.62, "r²SCAN-D4": 6.8, "B2GP-PLYP-D3(BJ)": 6.4, "CCSD(T)": 6.36}, "agreement": "They agree on its sign, and span 0.54 eV (9% of ωB97M-V's).", "of_which_eV": {"zero-point": 0.03, "spin–orbit": 0.0}}, "the_ion's_relaxation_from_the_neutral's_structure_in_ωB97M-V_eV": -0.59, "the_orbital_that_is_emptied_in_ωB97M-V": {"percent_on": {"Mo 4d": 61, "Mo 5s": 32, "C 2p": 4}, "rms_radius_Å": 1.6, "without_that_electron_it_is_a": "quartet"}}, "attachment": {"vertical_electron_affinity": {"eV": {"ωB97M-V": 0.61, "PBE0-D3(BJ)": 0.61, "r²SCAN-D4": 0.61, "B2GP-PLYP-D3(BJ)": 0.57, "CCSD(T)": 0.64}, "agreement": "They agree on its sign, and span 0.07 eV (11% of ωB97M-V's).", "of_which_eV": {"spin–orbit": 0.0}}, "adiabatic_electron_affinity": {"eV": {"ωB97M-V": 0.71, "PBE0-D3(BJ)": 0.77, "r²SCAN-D4": 0.86, "B2GP-PLYP-D3(BJ)": 1.12, "CCSD(T)": 1.06}, "agreement": "They agree on its sign, and span 0.41 eV (58% of ωB97M-V's).", "of_which_eV": {"zero-point": -0.02, "spin–orbit": 0.01}}, "anion's_vertical_detachment_energy": {"eV": {"ωB97M-V": 0.87, "PBE0-D3(BJ)": 1.08, "r²SCAN-D4": 1.19, "B2GP-PLYP-D3(BJ)": 0.95, "CCSD(T)": 1.08}, "agreement": "They agree on its sign, and span 0.32 eV (37% of ωB97M-V's).", "of_which_eV": {"spin–orbit": 0.0}}, "the_ion's_relaxation_from_the_neutral's_structure_in_ωB97M-V_eV": -0.11, "the_extra_electron's_orbital_in_the_relaxed_anion_in_ωB97M-V": {"percent_on": {"Mo 5s": 56, "Mo 4d": 24, "C 2p": 5, "beyond the free atoms' filled and partly filled shells": 11}, "rms_radius_Å": 2.4, "without_that_electron_it_is_a": "singlet"}}, "breaking": {"a_threshold_is": "The least energy that an electron has to bring, for two parts at rest in their lowest forms. An ion can appear later than that, since no barrier or rate of breaking is calculated, and attachment happens only at the molecule's resonances, which aren't calculated either. A negative threshold means that the step gives out energy. To break a bond into neutrals or an ion pair, an electron usually has to excite the molecule first, which can take several eV more than the energy given. Only the breaks that are listed were calculated, and another, such as one within a ligand or the loss of H2 or HX, may need less.", "breaks": [{"parts": [{"species": "Mo(CO)", "name": "carbonylmolybdenum", "spins": {"Mo(CO)": "quintet", "Mo(CO)⁺": "sextet", "Mo(CO)⁻": "quartet"}, "in_ωB97M-V_eV": {"adiabatic ionisation energy": 6.13, "adiabatic electron affinity": 0.87}}, {"species": "C2H4", "name": "ethylene", "spins": {"C2H4": "singlet", "C2H4⁺": "doublet"}, "in_ωB97M-V_eV": {"adiabatic ionisation energy": 10.23}, "notes": ["No form of C2H4⁻ was found that holds its electron and lies less than 1 eV above C2H4, in ωB97X-D3(BJ) and without zero-point energy."]}], "thresholds": [{"bond dissociation energy at 0 K": "Mo(C2H4)(CO) → Mo(CO) + C2H4", "eV": {"ωB97M-V": 1.52, "PBE0-D3(BJ)": 1.66, "r²SCAN-D4": 1.71, "B2GP-PLYP-D3(BJ)": 1.68, "CCSD(T)": 1.54}, "agreement": "They agree on its sign, and span 0.19 eV (12% of ωB97M-V's).", "of_which_eV": {"zero-point": -0.01, "spin–orbit": 0.0}}, {"dissociative ionisation": "e⁻ + Mo(C2H4)(CO) → Mo(CO)⁺ + C2H4 + 2 e⁻", "eV": {"ωB97M-V": 7.64, "PBE0-D3(BJ)": 8.13, "r²SCAN-D4": 8.34, "B2GP-PLYP-D3(BJ)": 7.9, "CCSD(T)": 7.82}, "agreement": "They agree on its sign, and span 0.70 eV (9% of ωB97M-V's).", "of_which_eV": {"zero-point": -0.02, "spin–orbit": 0.0}, "dissociation_energy_of_Mo(C2H4)(CO)⁺_into_these_in_ωB97M-V_eV": 1.39}, {"dissociative ionisation": "e⁻ + Mo(C2H4)(CO) → Mo(CO) + C2H4⁺ + 2 e⁻", "eV": {"ωB97M-V": 11.75, "PBE0-D3(BJ)": 11.87, "r²SCAN-D4": 11.87, "B2GP-PLYP-D3(BJ)": 11.96, "CCSD(T)": 12.0}, "agreement": "They agree on its sign, and span 0.25 eV (2% of ωB97M-V's).", "of_which_eV": {"zero-point": -0.08, "spin–orbit": 0.0}, "dissociation_energy_of_Mo(C2H4)(CO)⁺_into_these_in_ωB97M-V_eV": 5.5}, {"dissociative attachment": "e⁻ + Mo(C2H4)(CO) → Mo(CO)⁻ + C2H4", "eV": {"ωB97M-V": 0.64, "PBE0-D3(BJ)": 0.92, "r²SCAN-D4": 0.95, "B2GP-PLYP-D3(BJ)": 0.9, "CCSD(T)": 0.51}, "agreement": "They agree on its sign, and span 0.44 eV (69% of ωB97M-V's).", "of_which_eV": {"zero-point": -0.02, "spin–orbit": -0.01}, "dissociation_energy_of_Mo(C2H4)(CO)⁻_into_these_in_ωB97M-V_eV": 1.35}, {"ion pair": "e⁻ + Mo(C2H4)(CO) → Mo(CO)⁻ + C2H4⁺ + e⁻", "eV": {"ωB97M-V": 10.88, "PBE0-D3(BJ)": 11.13, "r²SCAN-D4": 11.12, "B2GP-PLYP-D3(BJ)": 11.18, "CCSD(T)": 10.97}, "agreement": "They agree on its sign, and span 0.30 eV (3% of ωB97M-V's).", "of_which_eV": {"zero-point": -0.08, "spin–orbit": -0.01}}]}, {"parts": [{"species": "Mo(C2H4)", "name": "(ethylene)molybdenum", "spins": {"Mo(C2H4)": "quintet", "Mo(C2H4)⁺": "sextet", "Mo(C2H4)⁻": "quartet"}, "in_ωB97M-V_eV": {"adiabatic ionisation energy": 6.26, "adiabatic electron affinity": 0.55}}, {"species": "CO", "name": "carbon monoxide", "spins": {"CO": "singlet", "CO⁺": "doublet"}, "in_ωB97M-V_eV": {"adiabatic ionisation energy": 14.21}, "notes": ["No form of CO⁻ was found that holds its electron and lies less than 1 eV above CO, in ωB97X-D3(BJ) and without zero-point energy."]}], "thresholds": [{"bond dissociation energy at 0 K": "Mo(C2H4)(CO) → Mo(C2H4) + CO", "eV": {"ωB97M-V": 1.08, "PBE0-D3(BJ)": 1.35, "r²SCAN-D4": 1.46, "B2GP-PLYP-D3(BJ)": 1.23, "CCSD(T)": 1.12}, "agreement": "They agree on its sign, and span 0.38 eV (35% of ωB97M-V's).", "of_which_eV": {"zero-point": -0.06, "spin–orbit": 0.0}}, {"dissociative ionisation": "e⁻ + Mo(C2H4)(CO) → Mo(C2H4)⁺ + CO + 2 e⁻", "eV": {"ωB97M-V": 7.34, "PBE0-D3(BJ)": 7.88, "r²SCAN-D4": 8.14, "B2GP-PLYP-D3(BJ)": 7.63, "CCSD(T)": 7.55}, "agreement": "They agree on its sign, and span 0.80 eV (11% of ωB97M-V's).", "of_which_eV": {"zero-point": -0.02, "spin–orbit": 0.0}, "dissociation_energy_of_Mo(C2H4)(CO)⁺_into_these_in_ωB97M-V_eV": 1.09}, {"dissociative ionisation": "e⁻ + Mo(C2H4)(CO) → Mo(C2H4) + CO⁺ + 2 e⁻", "eV": {"ωB97M-V": 15.3, "PBE0-D3(BJ)": 15.33, "r²SCAN-D4": 15.3, "B2GP-PLYP-D3(BJ)": 15.26, "CCSD(T)": 15.12}, "agreement": "They agree on its sign, and span 0.21 eV (1% of ωB97M-V's).", "of_which_eV": {"zero-point": -0.06, "spin–orbit": 0.0}, "dissociation_energy_of_Mo(C2H4)(CO)⁺_into_these_in_ωB97M-V_eV": 9.04}, {"dissociative attachment": "e⁻ + Mo(C2H4)(CO) → Mo(C2H4)⁻ + CO", "eV": {"ωB97M-V": 0.53, "PBE0-D3(BJ)": 0.95, "r²SCAN-D4": 1.05, "B2GP-PLYP-D3(BJ)": 0.78, "CCSD(T)": 0.5}, "agreement": "They agree on its sign, and span 0.55 eV (104% of ωB97M-V's).", "of_which_eV": {"zero-point": -0.09, "spin–orbit": -0.01}, "dissociation_energy_of_Mo(C2H4)(CO)⁻_into_these_in_ωB97M-V_eV": 1.24}, {"ion pair": "e⁻ + Mo(C2H4)(CO) → Mo(C2H4)⁻ + CO⁺ + e⁻", "eV": {"ωB97M-V": 14.75, "PBE0-D3(BJ)": 14.92, "r²SCAN-D4": 14.89, "B2GP-PLYP-D3(BJ)": 14.81, "CCSD(T)": 14.5}, "agreement": "They agree on its sign, and span 0.42 eV (3% of ωB97M-V's).", "of_which_eV": {"zero-point": -0.08, "spin–orbit": -0.01}}]}], "notes": ["In ωB97M-V the lowest dissociative ionisation here is e⁻ + Mo(C2H4)(CO) → Mo(C2H4)⁺ + CO + 2 e⁻, at 7.34 eV. It's the lowest in the other methods too.", "In ωB97M-V the lowest dissociative attachment here is e⁻ + Mo(C2H4)(CO) → Mo(C2H4)⁻ + CO, at 0.53 eV. Another is lower in PBE0-D3(BJ) and r²SCAN-D4."]}, "structures": [{"species": "Mo(C2H4)(CO)", "spin": "quintet", "⟨S²⟩_in_ωB97M-V": 6.06, "spins_relaxed": ["singlet", "triplet", "quintet"], "electronic_energies_of_other_low_spins_over_this_one_eV": {"singlet": {"ωB97M-V": 0.1, "PBE0-D3(BJ)": 0.26, "r²SCAN-D4": 0.18, "B2GP-PLYP-D3(BJ)": -0.19}, "triplet": {"ωB97M-V": 0.17, "PBE0-D3(BJ)": 0.22, "r²SCAN-D4": 0.23, "B2GP-PLYP-D3(BJ)": 0.13}}, "starts_relaxed": {"by the learned potential": 78, "by DFT": 4}, "in_ωB97X-D3(BJ)": {"parts": [{"part": "Mo", "count": 1, "Hirshfeld_charge_e": 0.29, "Hirshfeld_spin": 3.64}, {"part": "C2H4", "count": 1, "distances_Å": {"Mo–C": [2.201, 2.201]}, "Hirshfeld_charge_e": -0.23, "Hirshfeld_spin": -0.01}, {"part": "CO", "count": 1, "distances_Å": {"Mo–C": 2.117}, "Hirshfeld_charge_e": -0.06, "Hirshfeld_spin": 0.37}], "angles_degrees": {"C–Mo–C2H4": [179]}, "zero_point_energy_eV": 1.609, "atoms_Å": "Mo 0.000 0.000 0.000; C 1.522 0.964 1.264; C 2.176 0.207 0.260; H 1.469 2.047 1.182; H 1.476 0.590 2.284; H 2.626 0.709 -0.594; H 2.633 -0.748 0.509; C -1.883 -0.611 -0.751; O -2.894 -0.944 -1.150"}}, {"species": "Mo(C2H4)(CO)⁺", "spin": "sextet", "⟨S²⟩_in_ωB97M-V": 8.76, "spins_relaxed": ["doublet", "quartet", "sextet"], "electronic_energies_of_other_low_spins_over_this_one_eV": {"quartet": {"ωB97M-V": 0.06, "PBE0-D3(BJ)": -0.06, "r²SCAN-D4": -0.1, "B2GP-PLYP-D3(BJ)": 0.02}, "doublet": {"ωB97M-V": 0.59, "PBE0-D3(BJ)": 0.46, "r²SCAN-D4": 0.34, "B2GP-PLYP-D3(BJ)": 0.51, "note": "This is a mixture of spins (⟨S²⟩ is 1.27 in ωB97M-V), so the pure doublet's gap may differ much."}}, "starts_relaxed": {"by the learned potential": 54, "by DFT": 7}, "in_ωB97X-D3(BJ)": {"parts": [{"part": "Mo", "count": 1, "Hirshfeld_charge_e": 0.57, "Hirshfeld_spin": 4.55}, {"part": "C2H4", "count": 1, "distances_Å": {"Mo–C": [2.505, 2.506]}, "Hirshfeld_charge_e": 0.26, "Hirshfeld_spin": 0.21}, {"part": "CO", "count": 1, "distances_Å": {"Mo–C": 2.219}, "Hirshfeld_charge_e": 0.17, "Hirshfeld_spin": 0.24}], "angles_degrees": {"C–Mo–C2H4": [180]}, "zero_point_energy_eV": 1.642, "atoms_Å": "Mo 0.000 0.000 0.000; C 1.840 1.042 1.344; C 2.454 0.331 0.376; H 1.624 2.101 1.216; H 1.654 0.616 2.327; H 2.753 0.794 -0.562; H 2.782 -0.691 0.548; C -1.973 -0.639 -0.789; O -2.967 -0.964 -1.188"}}, {"species": "Mo(C2H4)(CO)⁻", "spin": "doublet", "⟨S²⟩_in_ωB97M-V": 0.77, "spins_relaxed": ["doublet", "quartet", "sextet"], "electronic_energies_of_other_low_spins_over_this_one_eV": {"sextet": {"ωB97M-V": -0.02, "PBE0-D3(BJ)": 0.05, "r²SCAN-D4": 0.13, "B2GP-PLYP-D3(BJ)": 0.46}, "quartet": {"ωB97M-V": -0.01, "PBE0-D3(BJ)": -0.03, "r²SCAN-D4": 0.01, "B2GP-PLYP-D3(BJ)": 0.47}}, "starts_relaxed": {"by the learned potential": 54, "by DFT": 7}, "in_ωB97X-D3(BJ)": {"parts": [{"part": "Mo", "count": 1, "Hirshfeld_charge_e": -0.01, "Hirshfeld_spin": 0.95}, {"part": "C2H4", "count": 1, "distances_Å": {"Mo–C": [2.106, 2.106]}, "Hirshfeld_charge_e": -0.49, "Hirshfeld_spin": 0.05}, {"part": "CO", "count": 1, "distances_Å": {"Mo–C": 1.822}, "Hirshfeld_charge_e": -0.51, "Hirshfeld_spin": 0.0}], "angles_degrees": {"C–Mo–C2H4": [94]}, "zero_point_energy_eV": 1.628, "atoms_Å": "Mo 0.000 0.000 0.000; C 0.586 1.851 0.817; C 1.391 1.536 -0.374; H -0.095 2.699 0.769; H 1.092 1.775 1.787; H 1.274 2.164 -1.256; H 2.436 1.250 -0.201; C -1.274 0.753 -1.063; O -2.031 1.378 -1.741"}}], "notes_on_the_results": {"doubts": ["The methods disagree on the spin of Mo(C2H4)(CO): the singlet is lower in B2GP-PLYP-D3(BJ), by up to 0.19 eV. The relaxed Mo(C2H4)(CO) is taken as the quintet in every method.", "The methods disagree on the spin of Mo(C2H4)(CO)⁺: the quartet is lower in PBE0-D3(BJ) and r²SCAN-D4, by up to 0.10 eV. The relaxed Mo(C2H4)(CO)⁺ is taken as the sextet in every method.", "The methods disagree on the spin of Mo(C2H4)(CO)⁻: the sextet is lower in ωB97M-V, by up to 0.02 eV. The relaxed Mo(C2H4)(CO)⁻ is taken as the doublet in every method.", "The methods disagree on the spin of Mo(C2H4)(CO)⁻: the quartet is lower in PBE0-D3(BJ), by up to 0.03 eV. The relaxed Mo(C2H4)(CO)⁻ is taken as the doublet in every method.", "The methods disagree on the spin of Mo(CO)⁻: the doublet is lower in B2GP-PLYP-D3(BJ), by up to 0.11 eV. The relaxed Mo(CO)⁻ is taken as the quartet in every method.", "In ωB97M-V, Mo(CO)⁻ is a mixture of spins (⟨S²⟩ is 4.20, against 3.75 for a pure quartet), and no energy is corrected for that.", "The methods disagree on the spin of Mo(C2H4)⁻: the sextet is lower in PBE0-D3(BJ) and r²SCAN-D4, by up to 0.07 eV. The relaxed Mo(C2H4)⁻ is taken as the quartet in every method.", "In ωB97M-V, Mo(C2H4)⁻ is a mixture of spins (⟨S²⟩ is 4.38, against 3.75 for a pure quartet), and no energy is corrected for that.", "In B2GP-PLYP-D3(BJ) the adiabatic affinity is above the vertical detachment energy, by up to 0.18 eV in electronic energy, which a method's own lowest structures and states couldn't give. These are single points on ωB97X-D3(BJ)'s, so at least one of the two values is poor there."]}, "run_times": ["search over shapes, conformers and spins, with the learned potential OrbMol-v2, 3 runs (3 to 9 atoms): 14 to 77 s each on 4 vCPUs (AMD EPYC, Intel Xeon).", "ωB97X-D3(BJ) relaxations of a neutral species, with its vibrations, and its single points in four functionals and with spin–orbit coupling, and its ions at that structure, its Hartree–Fock orbitals and its dipole in small fields, in PySCF, 5 runs (2 to 9 atoms): 21 to 1,888 s each on 4 vCPUs (AMD EPYC, Intel Xeon).", "CCSD(T) in a quadruple-zeta basis, in PySCF, 6 runs (9 atoms): 233 to 2,251 s each on 16 vCPUs (AMD EPYC).", "search over the ions' shapes, conformers and spins, with the learned potential OrbMol-v2, 4 runs (3 to 9 atoms): 23 to 66 s each on 4 vCPUs (AMD EPYC, Intel Xeon).", "ωB97X-D3(BJ) relaxations of a cation, with its vibrations, and its single points in four functionals and with spin–orbit coupling, in PySCF, 5 runs (2 to 9 atoms): 26 to 1,319 s each on 4 vCPUs (AMD EPYC, Intel Xeon).", "ωB97X-D3(BJ) relaxations of an anion, with its vibrations, and its single points in four functionals and with spin–orbit coupling, in PySCF, 3 runs (3 to 9 atoms): 517 to 1,991 s each on 4 vCPUs (AMD EPYC, Intel Xeon).", "CCSD(T) in a quadruple-zeta basis, in PySCF, 6 runs (3 to 7 atoms): 122 to 538 s each on 8 vCPUs (AMD EPYC, Intel Xeon).", "CCSD(T) in a quadruple-zeta basis, in PySCF, 4 runs (2 to 6 atoms): 7 to 25 s each on 4 vCPUs (AMD EPYC).", "ωB97X-D3(BJ) relaxations of an anion, in PySCF, 2 runs (2 to 6 atoms): 14 to 246 s each on 4 vCPUs (AMD EPYC, Intel Xeon)."]}